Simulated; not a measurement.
{"formula": "Ir2Zn11", "space_group": "I-43m", "property": "pair of antisites", "of": {"defect": "Ir and Zn on each other's sites", "charge": 0}, "method": {"name": "r²SCAN supercell, relaxed in a fixed cell", "program": "dft", "known_error": "It wasn't checked against measurement; in our tests larger cells changed it by up to 0.52 eV, and may change it by more where the two atoms aren't neighbours or leave their sites."}, "notes": ["Two nearby atoms of unlike elements, from among Ir and Zn, were exchanged in a supercell of 104 atoms that repeats every 12.8 Å, and all atoms were relaxed in the fixed cell.", "An element's sites are numbered in the order in which the structure lists them.", "The values leave out spin–orbit coupling."], "values": {"energy_to_exchange_two_nearby_atoms_eV": 0.19}, "structure": {"cell": {"a": 9.019}, "sites": [["Ir", "8c", 0.1734, 0.1734, 0.1734], ["Zn", "8c", 0.3945, 0.3945, 0.3945], ["Zn", "12e", 0.3567, 0, 0], ["Zn", "24g", 0.1916, 0.1916, 0.4578]], "relaxed_in": "r²SCAN", "starting_structure": "a measured one from the Crystallography Open Database"}, "ground_state": {"method": "r²SCAN", "program": "dft", "energy_above_hull_meV_per_atom": 0, "magnetic_order": "none"}, "notes_on_the_results": {"notes": ["The cheapest pair is Ir–Zn2 (2.76 Å), whose exchange takes 0.19 eV.", "The mean distance to the atoms that were nearest to each site goes from 2.65 to 2.67 Å with Zn on Ir's site (11 Zn and 1 Ir, which end at 2.57 to 2.84 Å) and from 2.72 to 2.70 Å with Ir on Zn2's site (10 Zn and 1 Ir, which end at 2.54 to 2.91 Å).", "A learned potential (PET-OMat) gave DFT its first guesses, and found no other low minimum by pushing the atoms around this pair, leaving aside any in which it goes back. Also relaxed: Ir–Zn3 (2.58 Å), 0.69 eV higher; Ir–Zn3 (2.60 Å), 0.73 eV higher. That comparison is only on the relaxation's coarser k-points. A further pair was relaxed only with that potential, which puts Ir–Zn1 (2.66 Å) higher, though it can misrank them."]}, "run_times": {"this_property": ["The learned potential PET-OMat, relaxations of a supercell with an antisite pair (104 atoms, 4 defect positions): 50 s on 16 vCPUs (AMD EPYC).", "r²SCAN relaxation in a fixed cell, 4 runs (104 atoms, 16 k-points): from 94 s (4 steps) to 1.8 min (5 steps) on 16 vCPUs (AMD EPYC), summing to 6.7 min.", "r²SCAN single point, 8 runs: from 31 s (26 atoms, 500 k-points) to 7.4 min (104 atoms, 5×5×5 k-mesh) on 16 vCPUs (AMD EPYC), summing to 23 min.", "r²SCAN single point (26 atoms, 4×4×4 k-mesh): 17 s on 4 vCPUs (AMD EPYC).", "Together these used 8.3 vCPU-hours.", "Its runs, timed or not, include those on the perfect crystal."]}}